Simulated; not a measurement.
{"formula": "Sr2Rh5Cu12", "space_group": "R-3m", "property": "Bader charges", "method": {"name": "r²SCAN, with Bader's analysis of the density", "program": "our DFT code", "known_error": "In our tests on over 100 crystals, our DFT code's and VASP's mean charges of an element differed by 0.01 e in the median, and by about 0.3 e at most, in perchlorates, where our DFT code's match a calculation with all the electrons."}, "notes": ["Sites are numbered by element in the order of the structure's list, and are given only where an element's atoms differ by 0.05 e or more.", "A Bader charge is not an oxidation state: in a salt it's usually smaller, and in an alloy it also counts how the atoms share the space.", "Our own script averages the atoms' charges, and gives any maximum of the density on a bond between two like atoms of a non-metal or metalloid to those atoms.", "Electrons between the atoms, as in an electride, count as an atom's unless the density has a maximum there."], "caution": "The crystal's structure or ground state is in some doubt; see the notes after the results.", "values": {"mean_charges_e": {"Sr": 1.37, "Rh": -0.39, "Cu": -0.07}, "charges_of_unlike_sites_e": {"Rh1": -0.24, "Rh2": -0.49, "Cu1": -0.02, "Cu2": -0.12}, "mean_basin_volumes_Å3": {"Sr": 17.1, "Rh": 16.3, "Cu": 13.8}}, "structure": {"cell": {"a": 8.722, "c": 12.819}, "sites": [["Sr", "6c", 0, 0, 0.3405], ["Rh", "6c", 0, 0, 0.0978], ["Rh", "9d", 0.5, 0, 0.5], ["Cu", "18f", 0.289, 0, 0], ["Cu", "18h", 0.1658, 0.8342, 0.1749]], "relaxed_in": "r²SCAN", "starting_structure": "a calculated one from the Alexandria database"}, "ground_state": {"method": "r²SCAN", "program": "our DFT code", "energy_above_hull_meV_per_atom": 26, "magnetic_order": "ferromagnetic", "kind_of_order_is_decided_in_this_method": false}, "notes_on_the_results": {"notes": ["The remaining notes are on the crystal's structure and ground state.", "The magnetic order is undecided, since the lowest states are too close to rank with confidence. DFT often gives a metal weak moments that the real one lacks, so this one's may not be real."]}, "run_times": {"this_property": ["Our DFT code, r²SCAN single point with Bader charges (19 atoms, 400 k-points, spin-polarised): 1.9 min on 16 vCPUs (Intel Xeon)."]}}